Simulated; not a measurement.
{"formula": "SrZnF4", "space_group": "I4_1/a", "property": "pair of antisites", "of": {"defect": "Sr and Zn on each other's sites", "charge": 0}, "method": {"name": "r²SCAN supercell, relaxed in a fixed cell", "program": "dft", "known_error": "It wasn't checked against measurement; in our tests larger cells changed it by up to 0.52 eV, and may change it by more where the two atoms aren't neighbours or leave their sites."}, "notes": ["Two nearby atoms of unlike elements, from among Sr and Zn, were exchanged in a supercell of 60 atoms that repeats every 10.4 Å, and all atoms were relaxed in the fixed cell.", "Only the neutral defect was calculated, though in a crystal with a gap a charged one may cost less.", "The remaining notes are on the crystal's structure and ground state.", "The gap of a halide in r²SCAN is typically 25 to 35% too narrow, by our tests."], "values": {"energy_to_exchange_two_nearby_atoms_eV": 1.3}, "structure": {"origin_choice": 2, "cell": {"a": 5.445, "c": 11.635}, "sites": [["Sr", "4a", 0, 0.25, 0.125], ["Zn", "4b", 0, 0.25, 0.625], ["F", "16f", 0.1638, -0.0036, 0.7103]], "relaxed_in": "r²SCAN", "starting_structure": "a measured one from the Crystallography Open Database"}, "ground_state": {"method": "r²SCAN", "program": "dft", "energy_above_hull_meV_per_atom": 17, "magnetic_order": "none"}, "notes_on_the_results": {"notes": ["The cheapest pair is Sr–Zn (3.85 Å), whose exchange takes 1.30 eV.", "The mean distance to the atoms that were nearest to each site goes from 2.49 to 2.35 Å with Zn on Sr's site (8 F, which end at 1.95 to 3.27 Å) and from 1.92 to 2.37 Å with Sr on Zn's site (4 F). Those atoms are each site's nearest before the swap, and needn't be so afterwards. The distances that shorten by 0.4 Å or more, to under 3.6 Å, are 1 F–Sr from 2.99 to 2.58 Å, 1 F–Zn from 2.48 to 1.95 Å, 2 F–Zn from 2.49 to 2.06 Å, 1 F–Zn from 2.99 to 2.32 Å, 2 F–Zn from 2.99 to 2.42 Å, 1 F–F from 3.77 to 2.91 Å and 4 more, which may include new bonds. In all, 2 F move by 0.7 to 0.9 Å.", "The crystal's gap in r²SCAN is 5.91 eV, and the swap leaves no level deep in it, and no free electrons or holes. Its filled levels lie up to about 0.2 eV above the valence band.", "A learned potential (PET-OMat) gave DFT its first guesses, and found no other low minimum by pushing the atoms around this pair, leaving aside any in which it goes back. Also relaxed: Sr–Zn (3.98 Å), 0.13 eV higher."]}, "run_times": {"this_property": ["The learned potential PET-OMat, relaxations of a supercell with an antisite pair (60 atoms, 2 defect positions): 58 s on 16 vCPUs (AMD EPYC).", "r²SCAN relaxation in a fixed cell, 4 runs (60 atoms, 2×2×2 k-mesh): from 24 s (7 steps) to 39 s (5 steps) on 16 vCPUs (Intel Xeon), summing to 2.0 min.", "r²SCAN single point, 8 runs (60 atoms): from 29 s (2×2×2 k-mesh, spin-polarised) to 53 s (3×3×3 k-mesh) on 16 vCPUs (Intel Xeon), summing to 5.5 min.", "r²SCAN single point, 2 runs (12 atoms): 9 s (40 k-points) and 17 s (135 k-points) on 4 vCPUs (Intel Xeon).", "Together these used 2.3 vCPU-hours.", "Its runs, timed or not, include those on the perfect crystal."]}}